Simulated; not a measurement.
{"series": "Scattering at B2-RuSi(110), with about 8 annealed adsorbed atoms on each nm²", "what_changes": "the element", "about": "These values are gathered from the members' own records, and the series may have further members that aren't given here. A pair of members is compared in the methods that have both. The methods disagree on it if two put it in opposite orders, each by more than any stated margin, and it's otherwise too close to tell if one is within that margin. Signs are counted likewise. A percentage is null where the mean size is within the margin. Agreement between methods doesn't show that they're right.", "quantities": [{"quantity": "drift_lost", "methods_and_checks": ["Plane-wave PAW DFT in the DFT code gave the probabilities with which the face reflects each Bloch state at the Fermi level of a half-infinite crystal into each other one. Boltzmann's equation then gave what that costs a current along the face, with the crystal's own band velocities and one mean free path for all states. Nothing is fitted. Structures were relaxed in r²SCAN (with rVV10 under a sheet), in cells about 1 nm wide, but for steps and ordered layers. A learned potential first relaxed any defects and roughness, and annealed or melted any cover that was laid at random, which may have ordered. All methods share those structures. Faces and their endings were chosen by their geometry, and not by their energies. drift_lost is 0 for a face that keeps every electron's velocity along it, and 1 for a diffuse one, and it passes 1 where electrons are turned back. One minus it is the specularity that gives a thick film the same resistivity under Fuchs' boundary condition on this crystal's own Fermi surface. That isn't the one that the free-electron formula would fit, nor the share that keeps its wavevector. The added resistivity times the thickness is for one such face on a film that is much thicker than the mean free path, and doesn't depend on that path. Both are means over the current's directions in the face, unless one is named. A point defect's cross-section is the rise in drift_lost over the flat bare face's, times the area for each defect. The atoms are frozen. Left out are roughness on scales beyond the cell, any conduction by surface states or by a covering layer itself, collisions while an electron lingers at the face, and a thin film's own quantised bands. This method missed its lab check. The main method differed from 14 measured rises in resistivity of thin single-crystal films, of 6 elemental metals, by a factor of 1.8 on average (all too low), with a guessed roughness or cover and the other face diffuse. In the one magnet it was over fourfold too low. It differed from 12 measured effects of covering or roughening a face by a factor of 2.0 on average, and on differences between one metal's covers did hardly better than predicting none. Nearly all of those measurements are from one laboratory. No compound has a firm check. Earlier calculations of scattering at faces missed too. For adsorbates in eight small cells, a cutoff of 570 eV, a thicker slab and a denser self-consistent mesh each moved drift_lost by at most 1.5%, four times the summed k-points by at most 3% (but one bare face's by 7%), and a deeper and finer relaxation by at most 6%. Cells 1.5 times as wide moved it by at most 3% for four rough faces and by +13% for an oxidised one, and raised four lone adsorbates' cross-sections by 0 to 23%. A smearing of 0.2 eV can itself change a face's reflections. Quantum wave packets, in tight-binding models fitted to DFT, were run on wide unrelaxed films 4 to 10 nm thick, with a lifetime of 15 fs. Their rise over the bulk's resistivity was the following multiple of this model's for the same finite film: 1.07 to 1.4 for rough Cu(111) and Cu(100), 1.4 to 1.6 for rough Rh(111), 1.6 to 2.4 for rough Mo(100), 0.8 to 0.9 for flat Cu(111), 1.2 to 1.3 for flat Rh(111), and 1.6 to 1.9 for flat Mo(100). On flat Cu(100) they gave a rise of 2 to 4%, where this model gives under 0.5%."], "members": [{"member": "flat and bare", "r²SCAN": 0.277, "PBEsol": 0.257, "LAK": 0.292}, {"member": "about 8 O atoms on each nm², laid at random and annealed", "note": "Its own record has a doubt.", "r²SCAN": 0.555, "PBEsol": 0.548, "LAK": 0.574}], "agreement": {"margin": 0.02, "all methods": {"on_each_member's_sign": {"agree": 2, "disagree": 0}, "on_each_pair's_order": {"agree": 1, "disagree": 0}}, "PBEsol against r²SCAN": {"on_each_member's_sign": {"agree": 2, "disagree": 0}, "on_each_pair's_order": {"agree": 1, "disagree": 0}, "mean_difference": -0.0135, "mean_absolute_difference_as_percent_of_the_mean_size": 3.2, "mean_absolute_difference_in_changes_between_members_as_percent_of_their_mean_size": 4.7}, "LAK against r²SCAN": {"on_each_member's_sign": {"agree": 2, "disagree": 0}, "on_each_pair's_order": {"agree": 1, "disagree": 0}, "mean_difference": 0.017, "mean_absolute_difference_as_percent_of_the_mean_size": 4.1, "mean_absolute_difference_in_changes_between_members_as_percent_of_their_mean_size": 1.4}}}]}